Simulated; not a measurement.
{"formula": "Au6In5", "space_group": "Cmmm", "property": "orbital make-up of the electronic states", "method": {"name": "r²SCAN, with Löwdin's projections of the states", "program": "our DFT code", "known_error": "In our tests on 61 crystals, our DFT code and VASP agreed within 0.05 eV on a centre and 1 point on a share nine times in ten, but another choice of orbitals often changes a share by 10 to 60% of itself, and typically moves a centre by 0.1 eV, or by 0.3 for an early metal's d and 0.7 for a metal's p."}, "notes": ["Our DFT code projects the states on free atoms' orbitals, made orthogonal by Löwdin's method, and our own script averages over energy, so counts and shares are approximate.", "A shell's centre is the mean energy of the middle 80% of its filled states, over all its element's atoms, and its marks are the means around their 10% and 90% points. Its count includes its share of the bonds, so a formally empty shell has one too.", "Energies are from the Fermi level, and states are counted down to −12 eV, or −17 for In 5s and In 5p. A shell may have gaps between its marks, so its centre is a mean and needn't be a level. Weight in a distant band can pull a mark far out, and the centre too.", "Densities of states are of both spins, and are converged to about 5%, except beside narrow peaks and in dips. Those at the Fermi level are averaged over about 0.1 eV, so beside a steep edge they take in its tail.", "The rest of the states lies in shells that aren't named, such as most elements' outer s, or in no orbital, as between the atoms. Most metals' empty p shells aren't projected on, so their neighbours' counts and shares take in part of that weight.", "These states are calculated without spin–orbit coupling, which would split Au 5d and In 5p."], "values": {"filled_shells": {"Au 5d": {"electrons_per_atom": 9.6, "centre_eV": -4.8, "lower_mark_eV": -6.1, "upper_mark_eV": -3.3}, "In 5s": {"electrons_per_atom": 1.4, "centre_eV": -5.16, "lower_mark_eV": -8.5, "upper_mark_eV": -0.9}, "In 5p": {"electrons_per_atom": 2.0, "centre_eV": -3.87, "lower_mark_eV": -7.7, "upper_mark_eV": -0.6}}, "states_at_the_fermi_level_per_eV_per_atom": 0.34, "mean_states_per_eV_per_atom_in_ranges_from_the_fermi_level": {"−1.5 to 0 eV": 0.34, "−0.3 to 0 eV": 0.33, "0 to 0.3 eV": 0.33, "0 to 1.5 eV": 0.33}, "shares_at_the_fermi_level_percent": {"In 5p": 49, "In 5s": 20, "Au 5d": 12, "the rest": 19}, "states_at_the_fermi_level_per_eV_per_atom_of_its_element": {"Au 5d": 0.078, "In 5s": 0.15, "In 5p": 0.37}}, "structure": {"cell": {"a": 4.246, "b": 29.947, "c": 3.678}, "sites": [["Au", "4i", 0, 0.0445, 0], ["Au", "4i", 0, 0.3938, 0], ["Au", "4j", 0, 0.2165, 0.5], ["In", "2c", 0.5, 0, 0.5], ["In", "4i", 0, 0.3012, 0], ["In", "4j", 0, 0.1222, 0.5]], "relaxed_in": "r²SCAN", "starting_structure": "a calculated one from the Alexandria database"}, "ground_state": {"method": "r²SCAN", "program": "our DFT code", "energy_above_hull_meV_per_atom": 45, "magnetic_order": "none"}, "notes_on_the_results": {"notes": ["Within 1.5 eV of the Fermi level the density of states, per eV and atom and averaged over about 0.1 eV, is highest (0.38) at the lower end of that range. Within 1.5 eV of the Fermi level it is lowest (0.29) at −0.85 eV."]}, "run_times": {"this_property": ["Our DFT code, r²SCAN single point with density of states (11 atoms, 810 k-points, 4,608-point k-mesh for the density of states): 83 s on 16 vCPUs (AMD EPYC)."]}}